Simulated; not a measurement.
{"formula": "LaPt2GaSi", "space_group": "P4/nmm", "property": "electric field gradients and quadrupole couplings", "method": {"name": "r²SCAN", "program": "our DFT code", "known_error": "In our tests on 74 crystals, 83 quadrupole couplings of various elements lay typically 10% from the measured ones, and within 25% four times in five, though small ones can be far off."}, "notes": ["The gradients are for atoms at rest. Vzz is the tensor's principal value of largest size. A coupling is the size of eQVzz/h, for the isotope's tabulated quadrupole moment Q (Stone, IAEA, INDC(NDS)-0833, 2021). A site's number counts its element's sites in the structure's order. The gradients are calculated with harder PAW data than usual, which can change the gradients at elements other than Pt by about a tenth.", "Spin–orbit coupling is left out, which can move the gradients at and beside Pt. In our tests it moved some heavy elements' by next to nothing, and Bi's in Bi₂Se₃ by over half."], "caution": "Some of these results are doubtful; see the notes after them.", "values": {"sites": {"La": {"Vzz_1e21_V_per_m2": 7.5, "asymmetry": 0.0, "isotope": "139La", "quadrupole_coupling_size_MHz": 37.4, "highest_NQR_line_MHz": 8.01}, "Ga": {"Vzz_1e21_V_per_m2": -2.71, "asymmetry": 0.0, "isotope": "69Ga", "quadrupole_coupling_size_MHz": 11.2, "highest_NQR_line_MHz": 5.6}, "Si": {"Vzz_1e21_V_per_m2": -1.03, "asymmetry": 0.0}}}, "structure": {"origin_choice": 2, "cell": {"a": 4.305, "c": 10.169}, "sites": [["La", "2c", 0.25, 0.25, 0.252], ["Pt", "2a", 0.75, 0.25, 0], ["Pt", "2c", 0.25, 0.25, 0.641], ["Ga", "2b", 0.75, 0.25, 0.5], ["Si", "2c", 0.25, 0.25, 0.876]], "relaxed_in": "r²SCAN", "starting_structure": "a calculated one from the Open Quantum Materials Database"}, "ground_state": {"method": "r²SCAN", "program": "our DFT code", "energy_above_hull_meV_per_atom": 0, "magnetic_order": "none"}, "notes_on_the_results": {"notes": ["At Pt1, a coarser mesh of k-points changes the gradient by 15%.", "At Pt2, a coarser mesh of k-points changes the gradient by 7%.", "By Löwdin's projections, Pt1's d orbitals hold 8.98 electrons, and dxy + dx²−y² − (dxz + dyz)/2 − dz² is −0.02, with z along the axis of Vzz; Pt2's d orbitals hold 8.95 electrons, and dxy + dx²−y² − (dxz + dyz)/2 − dz² is +0.02, with z along the axis of Vzz. These counts move charge from anions to cations, so they compare only between sites with like neighbours, and to about 0.03 electron. A positive imbalance makes Vzz more positive, but uneven p orbitals, which aren't counted, often outweigh it.", "The gradient at Pt1 and Pt2 is what is left of large parts that cancel. In our repeats of gradients over 0.3 × 10²¹ V/m² that passed our other checks, our DFT code's and VASP's sizes differed by over a quarter at 3 of 36 sites of Pd and 12 of 55 of Pt.", "At La, Ga and Si, a coarser mesh of k-points may change the gradient by up to a quarter, or by 0.04 × 10²¹ V/m² where it is small."]}, "run_times": {"this_property": ["Our DFT code, r²SCAN single point with electric field gradients (10 atoms, 2,250 k-points, 800 eV cutoff): 61 s on 16 vCPUs (AMD EPYC).", "Our DFT code, r²SCAN single point with electric field gradients (10 atoms, 968 k-points, 800 eV cutoff): 97 s on 4 vCPUs (AMD EPYC).", "Our DFT code, r²SCAN single point (10 atoms, 486 k-points): 39 s on 4 vCPUs (AMD EPYC).", "Together these used 25 vCPU-minutes."]}}